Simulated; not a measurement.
{"material": "amorphous Ge₃₃Se₆₇", "family": "selector and phase-change alloys", "design": {"base": "Se", "second": "Ge", "second_percent": 33, "third": null, "third_percent": 0, "fourth": null, "fourth_percent": 0}, "nominal_atomic_percent": {"Ge": 33.0, "Se": 67.0}, "method": "One cell of this glass, which learned potentials quenched from the melt and DFT then relaxed. One cell's values scatter about the glass's. The melts were cooled under a load, which was chosen to bring six trial glasses near their measured densities. So fast a quench leaves more disorder than a real glass has, and the composition may really crystallise or unmix. VASP then calculated the cells in r²SCAN+rVV10 at one k-point, without spin. A cell counts as relaxed if no force is over 0.15 eV/Å. A learned potential proposes how the ions follow a strain or a field, and directions in which it slides are pinned. That can leave one cell's modulus a fifth too high. The moduli are Voigt's averages, an upper bound. Neighbours are counted within 0.4 Å of the sum of their covalent radii but not across four-membered rings, and their means are over the atoms. The mean bond length averages each kind of bond's median. The formation energy is from the elements' crystals and molecules, whose runs had their own cutoff and k-meshes, with no correction. The electrons' responses are plain r²SCAN's. The spectrum is of independent electrons on a finer mesh, with the empty bands raised by HSE06's shift. Tauc's line is fitted where α is 100,000 to 400,000 per cm. The index is at 1550 nm, from that spectrum alone. The index leaves out the defects' absorption, below the Tauc gap or under 0.25 eV in r²SCAN. A nearly gapless cell's index can be a fifth from the others'.", "check_against_measurements": {"summary": "Against measurements on chalcogenide films and glasses, this method's mean error, and its root-mean-square error in a change, were: density 3% low and 4% (32 cases, and 1 with no value); Young's modulus 14% low and 20% (32 cases); index 7% high and 11% (18 cases); dielectric constant κ 4% high and 24% (8 cases, and 2 with no value); Tauc gap 22% low and 29% (27 cases). Over amorphous materials of all sorts, they were 1% high and 2% for 50 bond lengths, and 1% high and 13% for 53 coordination numbers. Between like materials the Tauc gap did no better than predicting no change. There were too few cases to judge dielectric constant κ. No formation energy or thermal conductivity was compared.", "properties": {"density": {"bar": "met", "least_change_taken_as_resolved": "10%"}, "Young's modulus": {"bar": "missed, with an error in a change of 20%, against a bar of 13% and 44% for predicting no change", "least_change_taken_as_resolved": "22%"}, "refractive index": {"bar": "missed, with an error in a change of 11%, against a bar of 3.5% and 22% for predicting no change", "least_change_taken_as_resolved": "13%"}, "mean bond length": {"bar": "missed, with an error in a change of 2.7% among films, against a bar of 2% and 22% for predicting no change", "least_change_taken_as_resolved": "4%"}, "mean coordination number": {"bar": "missed, with an error in a change of 13% (15% among films), against a bar of 10% and 69% for predicting no change", "least_change_taken_as_resolved": "17%"}}, "failed": {"Tauc gap, between like materials": "an error in a change of 29%, against a bar of 9% and 24% for predicting no change"}}, "atoms_in_the_cell": {"Ge": 33, "Se": 67}, "density_g_per_cm3": 4.158, "youngs_modulus_gpa": 17.494, "mean_coordination": 2.66, "mean_bond_length_angstrom": 2.382, "formation_energy_ev_per_atom": -0.197, "bulk_modulus_gpa": 14.621, "shear_modulus_gpa": 6.725, "failures": [], "structure_from_the_learned_potential": {"cubic_cell_side_angstrom": 14.48, "positions_angstrom": {"Ge": [[12.061, 9.121, 7.153], [5.6, 10.317, 3.199], [14.394, 3.973, 2.212], [12.75, 0.892, 0.587], [10.799, 14.215, 6.206], [8.74, 1.125, 0.522], [11.059, 12.943, 2.849], [2.566, 9.428, 1.514], [14.235, 12.11, 1.088], [8.194, 7.835, 1.992], [9.047, 9.848, 11.72], [3.553, 3.988, 2.314], [1.56, 4.12, 5.265], [7.066, 3.462, 2.63], [2.253, 12.253, 7.906], [3.812, 13.037, 4.838], [8.699, 11.303, 5.245], [6.591, 3.757, 9.568], [13.617, 11.021, 10.124], [4.525, 6.574, 9.694], [13.256, 6.419, 5.035], [3.69, 8.425, 12.79], [14.403, 13.757, 12.374], [4.646, 2.102, 5.111], [10.909, 7.492, 12.074], [2.845, 9.605, 9.692], [3.295, 0.6, 11.8], [4.453, 3.195, 10.708], [3.874, 11.922, 9.8], [7.428, 12.292, 10.825], [9.204, 2.215, 7.812], [9.433, 4.892, 0.145], [9.76, 7.457, 4.581]], "Se": [[10.491, 8.226, 2.484], [6.166, 5.675, 8.261], [12.193, 0.002, 12.971], [3.744, 12.745, 12.014], [3.406, 11.119, 6.163], [7.863, 6.68, 14.412], [0.913, 10.288, 8.408], [12.851, 7.581, 10.621], [5.565, 4.816, 1.344], [9.569, 11.534, 10.155], [8.67, 13.628, 13.719], [7.023, 9.791, 1.36], [5.548, 7.939, 11.399], [0.216, 5.476, 6.679], [5.332, 14.473, 5.97], [12.346, 13.122, 4.788], [8.861, 12.175, 3.064], [11.942, 11.478, 1.272], [0.408, 11.646, 13.375], [8.755, 4.097, 10.54], [1.313, 1.077, 12.976], [9.824, 1.795, 5.545], [12.151, 0.233, 8.066], [1.781, 3.833, 0.748], [6.049, 12.143, 8.889], [1.375, 7.604, 0.58], [3.431, 1.355, 9.574], [6.514, 3.609, 4.951], [1.713, 8.629, 11.506], [10.759, 0.768, 2.046], [11.423, 5.61, 13.449], [9.385, 4.172, 2.434], [0.029, 2.655, 4.138], [9.05, 2.843, 13.413], [12.003, 7.089, 8.491], [3.605, 8.03, 8.097], [12.25, 11.285, 7.985], [13.643, 6.195, 2.704], [1.209, 14.191, 7.024], [12.827, 3.248, 0.551], [10.752, 9.494, 13.327], [8.958, 12.874, 6.965], [3.71, 1.724, 2.987], [6.899, 1.815, 8.254], [7.502, 14.464, 11.788], [13.385, 8.792, 5.187], [3.89, 8.683, 3.372], [10.212, 0.655, 9.331], [2.954, 5.019, 10.543], [7.497, 6.933, 4.09], [3.267, 6.572, 14.157], [6.523, 10.416, 5.421], [3.042, 2.947, 6.683], [4.688, 12.468, 2.672], [6.901, 1.167, 1.956], [2.91, 5.543, 3.965], [0.002, 13.405, 10.08], [7.017, 10.743, 12.581], [0.032, 14.378, 1.793], [1.595, 13.929, 4.719], [11.01, 5.7, 5.576], [8.923, 7.655, 10.798], [9.702, 9.193, 6.302], [3.902, 10.328, 14.252], [9.696, 4.463, 8.408], [4.685, 2.225, 12.866], [1.039, 10.862, 2.654]]}}, "structure_relaxed_by_dft": {"cubic_cell_side_angstrom": 14.534, "positions_angstrom": {"Ge": [[11.899, 8.749, 7.404], [5.717, 10.276, 3.179], [14.518, 3.964, 2.209], [12.778, 0.94, 0.554], [10.545, 13.997, 6.237], [8.745, 1.18, 0.598], [10.796, 13.147, 2.744], [2.549, 9.552, 1.491], [14.101, 12.165, 1.074], [8.336, 7.827, 2.118], [9.152, 9.99, 11.757], [3.616, 4.144, 2.324], [1.63, 4.081, 5.267], [7.098, 3.67, 2.63], [2.433, 12.422, 7.856], [4.097, 13.099, 4.804], [9.089, 11.075, 4.746], [6.636, 3.803, 9.64], [13.8, 10.934, 10.092], [4.603, 6.697, 9.778], [13.252, 6.213, 5.113], [3.665, 8.554, 12.822], [14.369, 13.781, 12.376], [4.79, 2.178, 5.078], [10.934, 7.529, 12.17], [2.904, 9.787, 9.615], [3.24, 0.643, 11.844], [4.478, 3.27, 10.759], [3.968, 12.103, 9.809], [7.512, 12.493, 10.931], [9.164, 2.144, 7.83], [9.492, 4.887, 0.149], [9.819, 7.257, 4.835]], "Se": [[10.589, 8.225, 2.79], [6.285, 5.79, 8.403], [12.19, 0.069, 12.987], [3.691, 12.847, 12.041], [3.964, 11.326, 6.376], [7.987, 6.72, 14.534], [1.015, 10.45, 8.232], [12.972, 7.588, 10.856], [5.583, 5.07, 1.36], [9.652, 11.733, 10.234], [8.274, 13.65, 14.063], [7.158, 9.731, 1.351], [5.588, 8.022, 11.527], [0.248, 5.328, 6.723], [5.589, 0.088, 5.839], [12.139, 13.148, 4.684], [8.532, 12.882, 2.895], [11.773, 11.671, 1.186], [0.306, 11.69, 13.429], [8.824, 4.072, 10.583], [1.222, 1.067, 12.981], [9.69, 1.627, 5.591], [11.937, 14.479, 8.094], [1.86, 3.881, 0.749], [6.164, 12.347, 8.974], [1.277, 7.797, 0.518], [3.38, 1.448, 9.631], [6.539, 3.798, 4.958], [1.744, 8.927, 11.475], [10.832, 0.963, 2.025], [11.458, 5.6, 13.479], [9.452, 4.243, 2.45], [0.14, 2.585, 4.1], [9.103, 2.841, 13.472], [12.267, 6.79, 8.787], [3.711, 8.119, 8.137], [12.143, 10.95, 8.15], [13.743, 6.147, 2.784], [1.438, 14.335, 6.894], [13.038, 3.283, 0.446], [10.785, 9.531, 13.426], [8.77, 12.587, 6.723], [3.747, 1.871, 2.992], [6.824, 1.869, 8.298], [7.513, 0.086, 11.971], [13.225, 8.567, 5.396], [3.861, 8.77, 3.314], [10.082, 0.571, 9.383], [3.011, 5.126, 10.559], [7.562, 6.847, 4.15], [3.065, 6.654, 14.073], [6.739, 10.265, 5.249], [3.179, 2.976, 6.676], [4.834, 12.456, 2.622], [6.864, 1.398, 1.969], [2.876, 5.629, 4.004], [14.439, 13.412, 10.081], [7.1, 10.855, 12.621], [14.486, 14.412, 1.787], [1.805, 13.767, 4.651], [11.075, 5.317, 5.533], [9.045, 7.803, 10.771], [9.583, 8.639, 6.745], [3.964, 10.418, 14.317], [9.743, 4.395, 8.432], [4.596, 2.296, 12.932], [0.893, 10.887, 2.6]]}}, "run_times": ["melt and quench on a learned NEP in LAMMPS, and an anneal on PET-MAD-S 1.6, 6 runs (100 atoms): 841 to 911 s each on 4 vCPUs (AMD EPYC).", "r²SCAN+rVV10 relaxation in VASP, 6 runs (100 atoms): 719 to 3,227 s each on 16 vCPUs (AMD EPYC, Intel Xeon).", "r²SCAN response to a field in VASP, 4 runs (100 atoms): 1,392 to 2,460 s each on 16 vCPUs (AMD EPYC).", "r²SCAN+rVV10 force constants in VASP, 4 runs (100 atoms): 354 to 859 s each on 16 vCPUs (AMD EPYC, Intel Xeon).", "r²SCAN+rVV10 elastic constants in VASP, 6 runs (100 atoms): 725 to 1,510 s each on 16 vCPUs (AMD EPYC, Intel Xeon).", "HSE06 levels in VASP, 4 runs (100 atoms): 120 to 255 s each on 16 vCPUs (AMD EPYC).", "r²SCAN optical spectrum in VASP, 4 runs (100 atoms): 504 to 810 s each on 16 vCPUs (AMD EPYC, Intel Xeon)."]}